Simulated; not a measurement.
{"formula": "PdPtTe3", "space_group": "R-3", "property": "relaxed structure and formation energy", "method": {"name": "r²SCAN+rVV10", "program": "our DFT code"}, "notes": ["A learned potential took the relaxation's first steps, and DFT finished it. No distortion of lower symmetry was looked for, except any that an order of spins or orbitals brings, so the crystal may be unstable against one.", "The values with spin–orbit coupling rest on a further run, with no atom moved. All the others leave it out. In our tests on six compounds, our DFT code and VASP differed by 0.01 eV per atom on average in the coupling's effect on the formation energy.", "The hull is built from a list of measured and predicted phases of these elements, in the same method. Most of those were relaxed by a learned potential and then loosely by DFT, which in a few left the potential's cell as it was.", "In our tests the cohesive energies of 22 transition metals missed by 0.4 eV per atom on average, and a compound carries its elements' errors in proportion.", "The states at the Fermi level are averaged over about 0.1 eV.", "The formation energy is relative to fcc Pd (ferromagnetic in r²SCAN+rVV10, unlike the real metal; the moments lower that metal by about 10 meV per Pd atom), fcc Pt and trigonal Te.", "Our list of phases has no other structure of this formula, so none was compared."], "values": {"formation_energy_eV_per_atom": -0.308, "energy_above_hull_meV_per_atom": 98, "cohesive_energy_eV_per_atom": 3.92, "band_gap_eV": 0.0, "states_at_fermi_level_per_eV_per_atom": 0.43, "unenhanced_sommerfeld_coefficient_mJ_per_K2_per_mol_of_atoms": 1.0, "density_g_per_cm3": 9.21, "volume_Å3_per_atom": 24.68, "magnetic_order": "none", "formation_energy_with_spin_orbit_eV_per_atom": -0.29, "band_gap_with_spin_orbit_eV": 0.0, "states_at_fermi_level_with_spin_orbit_per_eV_per_atom": 0.45, "dimensions_of_bonding": 3, "is_polar": false, "nearest_neighbours_Å": {"Pt–Te": 2.69, "Pd–Te": 2.71}, "neighbours": {"Pd": "6 Te (3 at 2.71 and 3 at 2.78 Å) [PdTe₆ octahedron, angles 82 to 103°]", "Pt": "6 Te (3 at 2.69 and 3 at 2.72 Å) [PtTe₆ octahedron, angles 84 to 100°]", "Te": "2 Pt at 2.69 and 2.72 Å and 2 Pd at 2.71 and 2.78 Å"}, "shortest_distances_of_other_pairs_Å": {"Pd–Pt": 3.56}, "lowest_mixture_of_other_formulas": [{"formula": "PdPt2Te6", "space_group": "P-31m", "share_of_atoms": 0.45, "formation_energy_eV_per_atom": -0.401, "structure_is_from": "Alexandria"}, {"formula": "PtTe2", "space_group": "P-3m1", "share_of_atoms": 0.3, "formation_energy_eV_per_atom": -0.427, "structure_is_from": "the Materials Project"}, {"formula": "Pd3Te2", "space_group": "R32", "share_of_atoms": 0.25, "formation_energy_eV_per_atom": -0.389, "structure_is_from": "OQMD"}], "energy_above_that_mixture_meV_per_atom": 98}, "structure": {"cell": {"a": 6.915, "c": 17.88}, "sites": [["Pd", "6c", 0, 0, 0.1481], ["Pt", "6c", 0, 0, 0.3471], ["Te", "18f", 0.0056, 0.3056, 0.2499]], "relaxed_in": "r²SCAN+rVV10", "before_relaxation": {"source": "a calculated one from the Alexandria database", "space_group": "R-3", "cell": {"a": 6.982, "c": 18.042}, "sites": [["Pd", "6c", 0, 0, 0.1466], ["Pt", "6c", 0, 0, 0.3482], ["Te", "18f", 0.0059, 0.3034, 0.2497]]}}, "notes_on_the_results": {"notes": ["Through its 6 Te, Pd shares a face with 1 Pt, edges with 3 Pd, and corners with 9 Pt. Through its 6 Te, Pt shares a face with 1 Pd, edges with 3 Pt, and corners with 9 Pd.", "No lower state came from starting with parallel or opposed spins."], "on_the_method": {"known_error": "On compounds with a large volume per atom in our tests, it missed measured formation enthalpies by 0.06 eV per atom and volumes by 1.7% on average. Its competing phases and elements may have used any of our builds. Put on one zero, their energies agreed within 0.13 meV per atom in nine of ten, but about one magnetic run in fifty ended in another state."}}, "run_times": {"relaxation_and_ground_state": ["The learned potential PET-MAD, first guess at the structure, which DFT may not use (10 atoms): 17 s on 4 vCPUs (AMD EPYC).", "Our DFT code, r²SCAN+rVV10 single point, 3 runs (10 atoms): from 8 s (5×5×5 k-mesh, light settings) to 19 s (128 k-points, light settings) on 4 vCPUs, summing to 43 s.", "Our DFT code, r²SCAN+rVV10 single point, 9 runs: from 10 s (10 atoms, 5×5×5 k-mesh, spin-polarised, light settings) to 45 s (20 atoms, 64 k-points, spin-polarised, light settings) on 16 vCPUs (Intel Xeon), summing to 3.3 min.", "Our DFT code, r²SCAN+rVV10 relaxation (10 atoms, 162 k-points, 5 steps): 17 s on 16 vCPUs (Intel Xeon).", "Our DFT code, r²SCAN+rVV10 single point with band energies (10 atoms, 6×6×6 k-mesh, bands at 172 k-points): 20 s on 16 vCPUs (Intel Xeon).", "Our DFT code, r²SCAN+rVV10 single point with density of states (10 atoms, 98 k-points, 784-point k-mesh for the density of states): 20 s on 16 vCPUs (Intel Xeon).", "Our DFT code, r²SCAN+rVV10+SOC single point with density of states (10 atoms, 98 k-points, 784-point k-mesh for the density of states): 54 s on 16 vCPUs (Intel Xeon).", "Together these used 86 vCPU-minutes."]}}